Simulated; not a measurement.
{"formula": "Ba3Mg4Ag4", "space_group": "Immm", "property": "Bader charges", "method": {"name": "r²SCAN, with Bader's analysis of the density", "program": "our DFT code", "known_error": "In our tests on over 100 crystals, our DFT code's and VASP's mean charges of an element differed by 0.01 e in the median, and by about 0.3 e at most, in perchlorates, where our DFT code's match a calculation with all the electrons."}, "notes": ["Sites are numbered by element in the order of the structure's list, and are given only where an element's atoms differ by 0.05 e or more.", "A Bader charge is not an oxidation state: in a salt it's usually smaller, and in an alloy it also counts how the atoms share the space.", "Our own script averages the atoms' charges, and gives any maximum of the density on a bond between two like atoms of a non-metal or metalloid to those atoms.", "Electrons between the atoms, as in an electride, count as an atom's unless the density has a maximum there."], "values": {"mean_charges_e": {"Ba": 1.13, "Mg": 1.11, "Ag": -1.96}, "charges_of_unlike_sites_e": {"Ba1": 1.22, "Ba2": 1.08, "Ag1": -1.47, "Ag2": -2.44}, "mean_basin_volumes_Å3": {"Ba": 29.9, "Mg": 12.7, "Ag": 43.8}}, "structure": {"cell": {"a": 4.671, "b": 8.46, "c": 15.98}, "sites": [["Ba", "2a", 0, 0, 0], ["Ba", "4j", 0.5, 0, 0.3783], ["Mg", "8l", 0, 0.3105, 0.3207], ["Ag", "4h", 0, 0.1975, 0.5], ["Ag", "4i", 0, 0, 0.221]], "relaxed_in": "r²SCAN", "starting_structure": "a calculated one from the Alexandria database"}, "ground_state": {"method": "r²SCAN", "program": "our DFT code", "energy_above_hull_meV_per_atom": 18, "magnetic_order": "none"}, "run_times": {"this_property": ["Our DFT code, r²SCAN single point with Bader charges (11 atoms, 288 k-points): 45 s on 4 vCPUs (AMD EPYC)."]}}